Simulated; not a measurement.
{"formula": "CaMo(PO4)2", "space_group": "C2/m", "property": "band gap", "method": {"name": "HSE06, without phonons or spin–orbit coupling", "program": "dft", "known_error": "In our one test on a magnet of a 4d or 5d metal HSE06's gap was about 2 eV wider than the measured one, and in 44 magnetic insulators of 3d metals it missed by 0.7 eV on average."}, "notes": ["Those differ slightly, which adds to the error of any difference between the runs, and can by itself fail a check.", "Whether the gap is direct is judged in the zone of the magnetic cell, which is twice as large as the crystal's primitive cell and folds its bands.", "An atomic sphere holds only a third to three quarters of a 4d or 5d ion's spin.", "The remaining notes are on the crystal's structure and ground state.", "The gap in r²SCAN+U may be too narrow, but a U on Mo or W can also open a gap in a crystal that is really a metal.", "r²SCAN+U can choose the wrong magnetic order, or give one to a crystal that really has none."], "caution": "Some of these results are doubtful; see the notes after them.", "structure": {"cell": {"a": 7.965, "b": 5.324, "c": 7.108, "beta": 91.97}, "sites": [["Ca", "2a", 0, 0, 0], ["Mo", "2c", 0, 0, 0.5], ["P", "4i", 0.3632, 0, 0.7308], ["O", "4i", 0.2425, 0, 0.5548], ["O", "4i", 0.281, 0, 0.9169], ["O", "8j", 0.0267, 0.2601, 0.2862]], "relaxed_in": "r²SCAN+U (U = 2.7 eV on Mo)", "starting_structure": "a calculated one from the Open Quantum Materials Database"}, "values": {"band_gap_eV": 2.0, "gap_type": "direct", "least_direct_gap_eV": 2.0, "sizes_of_the_largest_moments_within_atomic_spheres_μB": {"Mo": 1.08}}, "ground_state": {"method": "r²SCAN+U", "program": "dft", "energy_above_hull_meV_per_atom": 5, "band_gap_eV": 1.58, "magnetic_order": "antiferromagnetic"}, "notes_on_the_results": {"notes": ["HSE06 can hold up moments and open a false gap in a compound of a 4d or 5d metal that is really a metal, as many ruthenates and molybdates are."]}, "run_times": {"this_property": ["HSE06 single point (24 atoms, 32 k-points, spin-polarised): 52 s on 16 vCPUs (AMD EPYC).", "PBEsol+U single point, 2 runs (24 atoms, 12 k-points, spin-polarised): 12 to 16 s each on 4 vCPUs (AMD EPYC).", "PBEsol+U search for the lowest filling of the orbitals (24 atoms, 12 k-points, spin-polarised, light settings): 47 s on 4 vCPUs (AMD EPYC).", "HSE06 single point (24 atoms, 32 k-points, spin-polarised): 5.5 min on 16 vCPUs (AMD EPYC).", "Together these used 1.8 vCPU-hours."]}}